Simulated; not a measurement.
{"material": "amorphous Hf₇₉Ta₁₁Al₁₀ oxide", "family": "amorphous high-κ oxides", "design": {"base": "Hf", "second": "Ta", "second_percent": 11, "third": "Al", "third_percent": 10, "fourth": null, "fourth_percent": 0, "nitrogen": 0}, "nominal_atomic_percent": {"Al": 3.33, "Hf": 26.29, "O": 66.72, "Ta": 3.66}, "method": "One cell of this glass, which learned potentials quenched from the melt and DFT then relaxed. One cell's values scatter about the glass's. Springs kept the hot anions from pairing. So fast a quench leaves more disorder than a real glass has, and the composition may really crystallise or unmix. VASP then calculated the cells in r²SCAN+rVV10 at one k-point, without spin. A cell counts as relaxed if no force is over 0.15 eV/Å. A learned potential proposes how the ions follow a strain or a field, and directions in which it slides are pinned. That can leave one cell's modulus a fifth too high. The moduli are Voigt's averages, an upper bound. Neighbours are counted within 1.32 times the cation's usual distance to its three nearest anions, and their means are over the cations. The mean bond length averages each kind of bond's median. The formation energy is from the elements' crystals and molecules, whose runs had their own cutoff and k-meshes, with no correction. The electrons' responses are plain r²SCAN's. The spectrum is of independent electrons on a finer mesh, with the empty bands raised by HSE06's shift. Tauc's line is fitted where α is 30,000 to 200,000 per cm, and no gap is given where it ends well below the cells' lowest transitions. The index is at 633 nm, from ε∞ in a finite field, with that spectrum's dispersion.", "check_against_measurements": {"summary": "Against measurements on dense films and bulk glasses of oxides and oxynitrides, this method's mean error, and its root-mean-square error in a change, were: density 1% low and 5% (45 cases); Young's modulus 18% low and 21% (29 cases); index 1% high and 3% (34 cases); dielectric constant κ 3% low and 37% (76 cases); Tauc gap 13% low and 23% (31 cases, and 1 with no value). Over amorphous materials of all sorts, they were 1% high and 2% for 50 bond lengths, and 1% high and 13% for 53 coordination numbers. No formation energy or thermal conductivity was compared.", "properties": {"density": {"bar": "met", "least_change_taken_as_resolved": "12%"}, "Young's modulus": {"bar": "missed, with an error in a change of 21% (23% among films), against a bar of 11% and 64% for predicting no change", "least_change_taken_as_resolved": "26%"}, "refractive index": {"bar": "missed, with an error in a change of 4.1% among films, against a bar of 3.5% and 19% for predicting no change", "least_change_taken_as_resolved": "7%"}, "dielectric constant κ": {"bar": "missed, with an error in a change of 37% (45% among films), against a bar of 15% and 90% for predicting no change", "least_change_taken_as_resolved": "57%"}, "Tauc gap": {"bar": "missed, with an error in a change of 23%, against a bar of 9% and 39% for predicting no change", "least_change_taken_as_resolved": "26%"}, "mean bond length": {"bar": "missed, with an error in a change of 2.7% among films, against a bar of 2% and 22% for predicting no change", "least_change_taken_as_resolved": "4%"}, "mean coordination number": {"bar": "missed, with an error in a change of 13% (15% among films), against a bar of 10% and 69% for predicting no change", "least_change_taken_as_resolved": "17%"}}}, "atoms_in_the_cell": {"Al": 4, "Hf": 26, "O": 68, "Ta": 4}, "density_g_per_cm3": 8.983, "youngs_modulus_gpa": 158.747, "mean_coordination": 6.294, "mean_bond_length_angstrom": 2.087, "formation_energy_ev_per_atom": -3.59, "static_dielectric_constant": 18.283, "refractive_index": 2.09, "tauc_gap_ev": 5.028, "bulk_modulus_gpa": 126.034, "shear_modulus_gpa": 61.526, "electronic_dielectric_constant": 4.239, "hse06_gap_between_levels_at_gamma_ev": 4.891, "failures": [], "structure_from_the_learned_potential": {"cubic_cell_side_angstrom": 10.656, "positions_angstrom": {"Al": [[9.463, 8.65, 8.002], [9.626, 1.881, 6.413], [3.725, 4.596, 4.586], [6.48, 6.953, 0.197]], "Hf": [[4.33, 2.323, 9.033], [8.89, 7.319, 3.944], [4.407, 6.586, 2.303], [3.726, 7.384, 5.715], [1.288, 6.481, 2.862], [3.12, 9.626, 3.033], [1.158, 6.921, 8.466], [2.445, 1.522, 1.285], [5.668, 1.518, 2.948], [4.455, 5.416, 8.041], [7.578, 6.238, 7.524], [0.6, 9.716, 5.653], [6.752, 2.97, 6.176], [9.098, 0.189, 3.068], [1.12, 3.464, 7.951], [7.099, 3.403, 10.442], [6.898, 4.697, 2.772], [10.009, 0.903, 9.92], [5.64, 8.71, 8.119], [6.405, 8.938, 3.019], [10.147, 4.811, 5.432], [1.503, 2.09, 4.506], [9.671, 8.608, 0.736], [4.014, 0.429, 6.316], [9.905, 3.655, 2.251], [9.461, 5.697, 10.287]], "O": [[0.651, 5.252, 7.151], [4.914, 10.259, 2.106], [4.071, 0.966, 10.631], [4.449, 9.32, 9.701], [7.981, 4.873, 9.175], [5.601, 8.054, 1.258], [7.208, 0.104, 4.068], [0.37, 4.403, 9.628], [6.083, 10.269, 6.82], [6.388, 3.022, 4.249], [10.005, 10.6, 1.239], [8.918, 2.115, 2.842], [3.93, 9.15, 6.848], [2.943, 6.856, 7.523], [8.611, 6.259, 5.819], [4.664, 8.074, 3.826], [1.332, 0.966, 10.095], [1.781, 0.613, 3.117], [3.19, 0.722, 8.265], [9.44, 6.825, 8.439], [5.838, 5.547, 1.066], [7.291, 8.448, 4.857], [2.464, 10.058, 1.048], [0.941, 2.867, 1.396], [2.845, 5.267, 1.814], [10.337, 1.85, 8.105], [10.256, 0.957, 4.877], [8.784, 2.31, 10.46], [3.163, 3.003, 4.854], [0.218, 7.24, 10.364], [6.386, 3.005, 1.65], [8.831, 4.884, 3.622], [6.867, 9.52, 9.714], [2.667, 5.764, 9.706], [6.352, 4.685, 7.108], [4.143, 5.294, 6.086], [1.803, 8.766, 9.095], [9.644, 9.599, 9.506], [8.395, 4.583, 1.099], [0.383, 8.28, 7.081], [7.046, 0.414, 1.531], [8.226, 7.233, 0.252], [2.813, 6.11, 4.222], [10.423, 7.713, 2.375], [6.235, 1.57, 9.746], [9.683, 9.248, 4.456], [0.304, 5.328, 1.374], [3.92, 2.192, 2.388], [3.092, 3.67, 7.955], [7.111, 6.766, 3.043], [2.168, 8.776, 4.721], [7.912, 1.287, 6.313], [5.143, 2.049, 7.054], [0.563, 3.901, 3.823], [0.12, 6.526, 4.52], [9.448, 10.13, 6.901], [8.303, 8.949, 2.34], [2.895, 3.098, 10.469], [7.727, 8.426, 7.456], [5.544, 7.14, 6.806], [4.403, 0.289, 4.381], [1.972, 0.603, 5.911], [2.689, 7.789, 2.155], [5.032, 5.069, 3.5], [8.757, 3.538, 6.267], [5.336, 4.024, 9.393], [5.946, 6.833, 9.152], [0.513, 2.975, 6.107]], "Ta": [[2.701, 10.16, 9.757], [1.915, 4.597, 0.317], [5.849, 10.603, 0.141], [7.724, 9.981, 5.969]]}}, "structure_relaxed_by_dft": {"cubic_cell_side_angstrom": 10.664, "positions_angstrom": {"Al": [[9.466, 8.642, 8.001], [9.63, 1.911, 6.409], [3.733, 4.59, 4.594], [6.476, 6.954, 0.2]], "Hf": [[4.335, 2.328, 9.043], [8.902, 7.314, 3.93], [4.41, 6.58, 2.318], [3.736, 7.386, 5.714], [1.293, 6.493, 2.857], [3.126, 9.644, 3.041], [1.164, 6.925, 8.468], [2.454, 1.531, 1.283], [5.676, 1.524, 2.961], [4.447, 5.414, 8.048], [7.577, 6.242, 7.517], [0.592, 9.715, 5.645], [6.755, 2.975, 6.195], [9.097, 0.186, 3.057], [1.115, 3.451, 7.967], [7.092, 3.422, 10.459], [6.914, 4.7, 2.781], [10.014, 0.901, 9.937], [5.639, 8.708, 8.13], [6.409, 8.932, 3.028], [10.174, 4.831, 5.439], [1.5, 2.093, 4.518], [9.66, 8.609, 0.723], [4.006, 0.434, 6.329], [9.914, 3.658, 2.248], [9.461, 5.693, 10.288]], "O": [[0.663, 5.248, 7.163], [4.929, 10.266, 2.119], [4.082, 0.968, 10.638], [4.463, 9.341, 9.713], [7.974, 4.881, 9.181], [5.602, 8.051, 1.271], [7.209, 0.107, 4.083], [0.357, 4.4, 9.63], [6.076, 10.284, 6.841], [6.393, 3.022, 4.268], [10.012, 10.603, 1.231], [8.933, 2.122, 2.863], [3.947, 9.152, 6.832], [2.957, 6.867, 7.538], [8.633, 6.272, 5.822], [4.67, 8.084, 3.841], [1.333, 0.973, 10.094], [1.787, 0.625, 3.12], [3.196, 0.729, 8.272], [9.44, 6.825, 8.438], [5.858, 5.537, 1.068], [7.338, 8.461, 4.859], [2.479, 10.076, 1.058], [0.946, 2.876, 1.391], [2.845, 5.279, 1.809], [10.33, 1.838, 8.105], [10.254, 0.97, 4.896], [8.797, 2.324, 10.475], [3.166, 2.999, 4.879], [0.208, 7.243, 10.361], [6.397, 3.009, 1.666], [8.848, 4.91, 3.613], [6.878, 9.528, 9.734], [2.655, 5.758, 9.71], [6.348, 4.687, 7.118], [4.141, 5.31, 6.084], [1.82, 8.765, 9.113], [9.65, 9.608, 9.497], [8.398, 4.587, 1.099], [0.396, 8.286, 7.094], [7.055, 0.436, 1.546], [8.22, 7.229, 0.249], [2.829, 6.109, 4.209], [10.399, 7.678, 2.353], [6.245, 1.584, 9.759], [9.741, 9.262, 4.386], [0.3, 5.332, 1.368], [3.925, 2.199, 2.389], [3.091, 3.673, 7.963], [7.099, 6.773, 3.056], [2.168, 8.774, 4.716], [7.924, 1.297, 6.35], [5.15, 2.047, 7.06], [0.564, 3.898, 3.827], [0.134, 6.538, 4.521], [9.448, 10.086, 6.868], [8.299, 8.964, 2.324], [2.897, 3.089, 10.473], [7.718, 8.434, 7.474], [5.565, 7.143, 6.809], [4.4, 0.296, 4.39], [1.966, 0.594, 5.914], [2.699, 7.801, 2.167], [5.038, 5.065, 3.505], [8.763, 3.558, 6.255], [5.337, 4.028, 9.404], [5.933, 6.838, 9.165], [0.513, 2.985, 6.116]], "Ta": [[2.708, 10.171, 9.769], [1.904, 4.592, 0.32], [5.859, 10.62, 0.149], [7.711, 10.002, 5.985]]}}, "run_times": ["melt and quench on the learned potential PET-MAD-S 1.6 (with VASP's single points, to correct its pressure), 6 runs (99 to 102 atoms): 3,009 to 6,540 s each on 4 vCPUs (Intel Xeon).", "r²SCAN+rVV10 relaxation in VASP, 6 runs (99 to 102 atoms): 423 to 1,664 s each on 16 vCPUs (AMD EPYC).", "r²SCAN response to a field in VASP, 4 runs (99 to 102 atoms): 1,259 to 1,919 s each on 16 vCPUs (AMD EPYC, Intel Xeon).", "r²SCAN+rVV10 force constants in VASP, 4 runs (99 to 102 atoms): 581 to 1,580 s each on 16 vCPUs (AMD EPYC, Intel Xeon).", "r²SCAN+rVV10 elastic constants in VASP, 6 runs (99 to 102 atoms): 633 to 1,279 s each on 16 vCPUs (AMD EPYC, Intel Xeon).", "HSE06 levels in VASP, 4 runs (99 to 102 atoms): 184 to 438 s each on 16 vCPUs (AMD EPYC).", "r²SCAN optical spectrum in VASP, 4 runs (99 to 102 atoms): 506 to 1,109 s each on 16 vCPUs (AMD EPYC, Intel Xeon)."]}